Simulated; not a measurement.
{"formula": "AsTeSe", "space_group": "C2/m", "property": "effective masses", "method": {"name": "r²SCAN+rVV10 without spin–orbit coupling or phonons, as the bare bands' conductivity masses, averaged over each edge's carriers at 300 K", "program": "The DFT code and BoltzTraP2 26.3.1", "known_error": "In our tests against HSE06 with spin–orbit coupling, r²SCAN's mean masses were 8% off for the electrons of 12 semiconductors and 13% off for the holes of nine, which were mostly too light."}, "notes": ["A carrier's mass is the harmonic mean over directions.", "The distance to the next band is the least at one k-point, among the states within 0.1 eV of the edge.", "Spin–orbit coupling on its heavy atoms can change the masses markedly.", "Coordinates of k are in the reciprocal axes of the conventional cell.", "The remaining notes are on the crystal's structure and ground state.", "The ground state's two gaps alone don't show whether spin–orbit coupling has inverted the bands.", "With spin–orbit coupling a gap in r²SCAN+rVV10 is usually too narrow, unless the bands are inverted, so it needn't be nearer the real one than the gap without."], "caution": "The crystal's structure or ground state is in some doubt; see the notes after the results.", "structure": {"cell": {"a": 11.079, "b": 3.993, "c": 7.981, "beta": 106.29}, "sites": [["As", "4i", 0.1272, 0, 0.3415], ["Te", "4i", 0.373, 0, 0.9166], ["Se", "4i", 0.3496, 0, 0.4028]], "relaxed_in": "r²SCAN+rVV10", "starting_structure": "a calculated one from the Alexandria database"}, "values": {"electron_mass_mₑ": 0.4, "electron_masses_by_direction_mₑ": {"normal to the bc plane": 0.24, "along b": 0.45, "along c": 0.97}, "electron_mass_within_layers_mₑ": 0.44, "electron_density_of_states_mass_mₑ": 0.39, "effective_density_of_conduction_states_at_300_K_per_cm3": 6.1e+18, "conduction_bottom_at": "zone-boundary point k = (1, 0, −0.5)", "distance_to_the_next_conduction_band_eV": 0.5, "hole_mass_mₑ": 0.24, "hole_masses_by_direction_mₑ": {"along b": 0.16, "at 5° from the normal to the ab plane": 0.21, "at 5° from a": 0.59}, "hole_mass_within_layers_mₑ": 0.2, "hole_density_of_states_mass_mₑ": 0.55, "effective_density_of_valence_states_at_300_K_per_cm3": 1e+19, "valence_top_at": "zone-boundary point k = (1, 0, −0.5)", "distance_to_the_next_valence_band_eV": 0.19}, "ground_state": {"method": "r²SCAN+rVV10", "program": "dft", "energy_above_hull_meV_per_atom": 38, "magnetic_order": "none"}, "notes_on_the_results": {"notes": ["The remaining notes are on the crystal's structure and ground state.", "In r²SCAN+rVV10, a gap as narrow as this crystal's is often half the real one, or less."]}, "run_times": {"this_property": ["r²SCAN+rVV10 single point with band energies, 5 runs (6 atoms, 144 k-points): from 5 s (bands at 112 k-points) to 12 s (bands at 320 k-points) on 16 vCPUs (AMD EPYC), summing to 44 s.", "BoltzTraP2, band interpolation and Boltzmann transport (6 atoms, 4 bands, 632 irreducible k-points): 14 s on 4 vCPUs (AMD EPYC).", "Together these used 13 vCPU-minutes."]}}